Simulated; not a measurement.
{"step": "HCl* → Cl* + H*", "face": "CsCl-type RuSi(110)", "about": "Part of a network of reactions for the thermal atomic layer deposition of RuSi on itself. The slab was cut from the crystal at rev-vdW-DF2's lattice (a = 2.931 Å), and is 6.3 Å thick, with its lowest 50% of atoms held and Ru and Si outermost. In rev-vdW-DF2 it had the lowest surface energy of 8 endings of 5 low-index faces that aren't polar, each in its smallest cell, at chemical potentials midway between those of the film's equilibria with its two neighbouring solids. In rev-vdW-DF2's tests of this slab with Cl, CO and an adatom, a finer k-mesh than the energies' moved an energy of adsorption by up to 0.03 eV (1.5%), a wider cell (where the site was the same) by 0.02 eV (1.1%), and more held layers by 0.04 eV (2.2%), where the percentages are of those energies' mean size. The film is taken to be this form of the crystal, though it may grow in another, or be amorphous.", "method": "Plane-wave PAW DFT in our DFT code. rev-vdW-DF2 made the structures and vibrations, from starts that learned potentials proposed, and r²SCAN+rVV10, optB88-vdW and RPBE are single points on those structures. optB88-vdW is close kin to rev-vdW-DF2, so their agreement shows little, and RPBE has no dispersion, so it binds large fragments too weakly. A star marks what is adsorbed. Each fragment is alone in its cell on a clean face, where a film that grows is crowded and rough. Energies are electronic, with no zero-point energy unless they say so. The slab is Ru32Si32, with its lowest 32 atoms held, in a cell of 0.97 nm² by 22.5 Å, with a dipole correction. Its k-mesh is 2×2 shifted for structures and 3×3 for energies, which are extrapolated from a Gaussian smearing of 0.2 eV. Each energy had a search for lower electronic states. rev-vdW-DF2's also tested for a magnet, and the other methods have spin only where it found one. Wavenumbers are with the slab held still, so by the reduced mass the stretch of a bond to one of its atoms is too low, by up to about half where that atom is much the lighter. Reactants and products are each at their lowest found, and apart, from runs that aren't among those timed here. Free molecules and solids were relaxed in rev-vdW-DF2 too, in cells and meshes of their own, and each method has one cutoff for them and the slab. Atoms count as bonded within 1.22 times the sum of their covalent radii plus 0.1 Å, and hollows of different stacking aren't told apart.", "search": "The learned potential PET-MAD began 18 scans and 40 guesses with the bonds half made, and refined the lowest, which it also tried at 24 other places. Another learned potential climbed from 32 copies of the lowest tops. DFT tried 2 of the lowest paths, and a lower one may exist. Moves between sites and conformers are taken to be faster than the step. One calculator jumped between all these structures, which is the likely cause of any warning on its trajectory's energy.", "known_errors": ["Against 15 barriers of small molecules on Ru, Rh, Ir and NiAl, derived from measurements (three are those of functionals that match molecular beams, one of them RPBE), the mean absolute error was 0.41 eV (46% of the mean size) in rev-vdW-DF2, 0.50 (55%) in r²SCAN+rVV10, 0.35 (39%) in optB88-vdW and 0.16 (18%) in RPBE. On average rev-vdW-DF2 put the 7 from the gas 0.56 eV (77%) too low, the 5 splittings on the surface 0.29 eV (31%) too low and the 3 recombinations 0.28 eV (22%) too high. In rev-vdW-DF2, 29 differences between them of over 0.2 eV (0.87 on average) were 58% off, and 86% had the right sign. So rev-vdW-DF2 missed our pass mark (0.2 eV and 25%, with differences under 50% off and 85% right in sign). RPBE met it. Trends between faces are barely tested. No measured case had a halogen, a precursor or a large ligand, or was on Mo or a silicide.", "A random 162 steps were searched again on PET-MAD alone, about three times as hard and from another seed. In rev-vdW-DF2 its top was over 0.1 eV lower (about 14% of a typical barrier) in 24, and that much higher in 11. Only 10 of the lower ones were converged saddles that lead to the products, and those were at most 0.5 eV lower.", "As a test of the program alone, VASP made r²SCAN+rVV10 single points on the same structures for 1099 steps of smaller fragments without spin. Its barriers differed from our DFT code's by a mean 0.004 eV (0.6% of their mean size), and by at most 0.03."], "outcome": "The top is a saddle that was converged on DFT's forces, with a negative curvature along its mode. DFT relaxations from its two sides gave the structures before and after it. Those could stop at 0.05 eV/Å, so either may be a shelf and no true minimum.", "top_above_the_reactants_eV": {"rev-vdW-DF2": 0.06, "r²SCAN+rVV10": 0.13, "optB88-vdW": 0.08, "RPBE": 0.15, "range": "0.09 eV, 86% of their mean size (0.07 eV without RPBE)"}, "top_above_the_free_molecule_eV": {"rev-vdW-DF2": -0.19, "r²SCAN+rVV10": -0.2, "optB88-vdW": -0.17, "RPBE": 0.33, "range": "0.53 eV, 238% of their mean size (0.03 eV without RPBE)", "signs": "differ, but only by RPBE's"}, "reaction_energy_eV": {"rev-vdW-DF2": -0.74, "r²SCAN+rVV10": -0.75, "optB88-vdW": -0.72, "RPBE": -0.59, "range": "0.16 eV, 23% of their mean size (0.03 eV without RPBE)", "signs": "agree"}, "rates": {"about": "By transition-state theory, at kT/h over the highest in free energy of the top and the two sides, with no tunnelling, diffusion or count of equivalent paths. Where two fragments meet, a constant is per site, and is to be multiplied by both coverages. The adsorbate's atoms vibrate harmonically on a rigid slab, with imaginary modes and those under 50 cm⁻¹ raised to that, which understates the entropy of what is loosely bound.", "°C": [200, 300, 400], "forward": {"rev-vdW-DF2_zero_point_change_to_the_top_eV": -0.11, "rev-vdW-DF2_prefactor_over_the_top_at_300_°C_per_s": "8.9e+11", "log10_rate_constant_per_s": {"rev-vdW-DF2": [12.4, 12.4, 12.3], "r²SCAN+rVV10": [11.7, 11.7, 11.8], "optB88-vdW": [12.2, 12.1, 12.1], "RPBE": [11.5, 11.6, 11.7], "range": [0.9, 0.8, 0.6], "range_without_RPBE": [0.7, 0.7, 0.5]}}, "backward": {"rev-vdW-DF2_zero_point_change_to_the_top_eV": -0.08, "rev-vdW-DF2_prefactor_over_the_top_at_300_°C_per_s": "3.8e+12", "log10_rate_constant_per_s": {"rev-vdW-DF2": [4.9, 6.3, 7.3], "r²SCAN+rVV10": [4.0, 5.6, 6.6], "optB88-vdW": [4.8, 6.2, 7.2], "RPBE": [5.5, 6.8, 7.7], "range": [1.5, 1.2, 1.1], "range_without_RPBE": [0.9, 0.7, 0.7]}}, "from_the_gas": {"about": "Of an ideal gas that is trapped at every collision, and then either leaves or takes this step, on 15 sites a nm².", "collisions_per_site_and_s_at_10_Pa": [13000.0, 12000.0, 11000.0], "log10_chance_per_collision": {"rev-vdW-DF2": [-0.1, -0.2, -0.4], "r²SCAN+rVV10": [-0.1, -0.2, -0.4], "optB88-vdW": [-0.2, -0.4, -0.5], "RPBE": [-5.0, -4.5, -4.0], "range": [4.9, 4.3, 3.6], "range_without_RPBE": [0.1, 0.2, 0.1]}}}, "in_rev-vdW-DF2": {"apart": {"HCl*": "Cl to 1 Ru", "Cl*": "Cl to 2 Ru", "H*": "H to 1 Ru"}, "along_the_path": {"before": {"eV_against_the_top_on_the_structures_mesh": -0.06, "parting_Cl1–H2_Å": 1.3, "bonded": "Cl to 1 Ru"}, "top": {"eV_against_the_top_on_the_structures_mesh": 0.0, "parting_Cl1–H2_Å": 1.51, "bonded": "Cl to 1 Ru"}, "after": {"eV_against_the_top_on_the_structures_mesh": -0.79, "parting_Cl1–H2_Å": 4.56, "bonded": "Cl to 2 Ru; H to 1 Ru"}}, "at_the_top": {"bonds_to_the_slab_Å": {"Cl1–Ru(s)": [2.57]}, "own_bonds_Å": {"Cl1–H2": 1.51}, "bader_charge_e": -0.18, "bader_charges_e": {"Cl1": -0.36, "H2": 0.19}, "work_function_eV": {"clean": 5.14, "with_it": 5.23}, "d_band_centre_of_the_bonded_atoms_when_clean_eV": -1.33, "largest_move_of_a_slab_atom_Å": 0.09, "wavenumbers_cm-1": "477i 75 103 248 421 779", "structure_Å": "Cl1 0.00 0.00 2.43; H2 0.74 1.05 1.64; Ru(s) -0.36 -0.52 -0.06"}}, "notes": ["In RPBE the reactant lies above the free molecule at this structure, so that method's rates here mean little.", "No barrier was sought between the gas and its adsorbed state."], "run_times": ["a search for a fragment's poses with the learned potential PET-MAD (66 atoms): 103 s on 16 vCPUs (AMD EPYC).", "a search for a step's saddles with the learned potential PET-MAD (66 atoms): 635 s on 16 vCPUs (AMD EPYC).", "rev-vdW-DF2 search for a saddle and its ends in our DFT code, with the learned potential PET-MAD choosing the steps (66 atoms): 597 s on 16 vCPUs (AMD EPYC).", "rev-vdW-DF2 relaxation of a slab in our DFT code (64 atoms): 22 s on 16 vCPUs (AMD EPYC).", "rev-vdW-DF2 single point on a slab in our DFT code, with a search for lower electronic states, 3 runs (64 to 66 atoms): 13 to 239 s each on 16 vCPUs (AMD EPYC).", "r²SCAN+rVV10 single point on a slab in our DFT code, with a search for lower electronic states, 2 runs (64 to 66 atoms): 57 to 95 s each on 16 vCPUs (AMD EPYC).", "optB88-vdW single point on a slab in our DFT code, with a search for lower electronic states, 2 runs (64 to 66 atoms): 25 to 32 s each on 16 vCPUs (AMD EPYC).", "RPBE single point on a slab in our DFT code, with a search for lower electronic states, 2 runs (64 to 66 atoms): 15 to 32 s each on 16 vCPUs (AMD EPYC).", "searches for saddles and their ends with a learned potential, and not DFT (66 atoms): 14 s on one shared H100.", "rev-vdW-DF2 force constants of an adsorbate by finite differences in our DFT code (66 atoms): 123 s on 16 vCPUs (AMD EPYC)."]}